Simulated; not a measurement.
{"material": "amorphous Ti₀.₇Zr₀.₃O₂ on InSb", "family": "amorphous insulators on silicon, germanium and other cubic channels", "design": {"channel": "InSb", "host": "Ti", "guest": "Zr", "share": 0.3, "nitrogen": 0}, "what": "one cell of amorphous Ti₀.₇Zr₀.₃O₂", "formula": "Ti24Zr10O68", "method": "Quenched from the melt with the learned potential PET-MAD, which also gave the vibrations, and relaxed with its cell in r²SCAN (our DFT code). The gap with vibrations is from one snapshot, so its difference from the gap at rest is noisy. A gap is at Γ. It passes over one filled level for every 20 anions, and up to as many empty ones that are spread over fewer than ten atoms. The number of empty levels that are passed over is 0 in r²SCAN, 0 in HSE06, and in dielectric-dependent PBE0 0 at rest and 3 in the snapshot. So those four gaps may not all end on the same level. With no empty level passed over in each, and the same filled ones, the gaps would be 3.37, 4.56, 5.15 and 4.77 eV. Our DFT code is version 0.2.0, and VASP is version 6.6.1, in our patched build r10. PET-MAD gives forces in two ways, as the gradient of its energy and by a quicker direct prediction, which needn't agree with it. This cell was quenched with the gradient, and the glasses in the method's own check against measurements with the direct forces. The optical permittivity is from r²SCAN in VASP.", "check_against_measurements": {"summary": "This method failed its check, against internal photoemission from one group on 12 channels and photoemission from seven groups on silicon. Between channels, a change in the insulator's conduction edge over the channel's valence edge was 0.68 eV off (root mean square), where 0.5 was allowed and predicting no change gives 0.70. A change of insulator was 0.69 eV off for electrons, against 0.64, and 0.87 for holes, against 0.92. Without silica, both were about twice as far off as predicting no change. Against internal photoemission, the conduction edges of insulators other than silica lay 0.5 eV too low on silicon, on average, and 0.5 eV too high on germanium. Barriers for holes were 0.7 eV too high on average, and Al₂O₃'s and HfO₂'s on silicon 0.9 to 2.3 eV too high. Nine of the alloy channels weren't compared, SiGe among them. The channel's gap, which the barrier for electrons subtracts, is unchecked, as are the density, the permittivity and the bonds.", "properties": {}}, "caveats": ["By our own rule, a cell is partly crystallised if its cations' strongest Bragg peak is over half a perfect crystal's. Glassy ones have 0.15 to 0.4 of it, and some lie between.", "The hybrid's gaps of these glasses can miss those of real films by about 2 eV either way. Silica's is 9.9 eV against a measured 8.9 (Afanas'ev and Stesmans, 2000)."], "quench_ps": 13.8, "partly_crystallised": false, "density_g_cm3": 3.646, "optical_permittivity_zz": 4.314, "gap_ev": {"r2scan": 3.368, "hse06": 4.561, "dielectric_dependent_pbe0": 5.153, "dielectric_dependent_pbe0_with_vibrations": 5.12}, "cations": {"Ti": {"anions_around": 4.958, "median_bond_angstrom": 1.882}, "Zr": {"anions_around": 6.3, "median_bond_angstrom": 2.114}}, "largest_force_left_ev_angstrom": 0.059, "structure_from_learned_potential": {"lattice_angstrom": [[11.289, 0.0, 0.0], [0.0, 11.289, 0.0], [0.0, 0.0, 11.289]], "sites_fractional": [["O", 0.5428, 0.2155, 0.3433], ["O", 0.2135, 0.2527, 0.8895], ["O", 0.0698, 0.0006, 0.5478], ["O", 0.0899, 0.8023, 0.241], ["Ti", 0.0309, 0.1417, 0.4473], ["Zr", 0.6232, 0.7141, 0.0411], ["O", 0.6963, 0.5486, 0.6366], ["Ti", 0.9442, 0.5634, 0.4339], ["O", 0.8555, 0.4693, 0.7861], ["O", 0.4233, 0.0334, 0.5318], ["Ti", 0.7291, 0.8788, 0.2623], ["O", 0.2582, 0.9968, 0.6994], ["Zr", 0.2281, 0.7131, 0.3255], ["O", 0.3802, 0.8411, 0.8376], ["O", 0.9577, 0.4832, 0.2929], ["Ti", 0.4406, 0.5695, 0.8584], ["Ti", 0.2464, 0.2756, 0.5742], ["Ti", 0.7598, 0.2322, 0.5212], ["O", 0.6511, 0.8035, 0.5665], ["Ti", 0.9478, 0.8914, 0.7348], ["O", 0.3459, 0.2073, 0.684], ["Zr", 0.7543, 0.9386, 0.5311], ["O", 0.6368, 0.9571, 0.3729], ["Ti", 0.0692, 0.9754, 0.1656], ["O", 0.7931, 0.3494, 0.4104], ["O", 0.3261, 0.4544, 0.979], ["O", 0.7851, 0.5931, 0.4288], ["O", 0.2936, 0.5636, 0.7899], ["O", 0.5277, 0.4429, 0.8103], ["O", 0.0556, 0.6821, 0.4315], ["O", 0.6372, 0.345, 0.5709], ["O", 0.98, 0.6151, 0.0393], ["O", 0.2248, 0.9773, 0.1406], ["Ti", 0.5054, 0.9248, 0.8823], ["O", 0.0642, 0.253, 0.5667], ["O", 0.9204, 0.3501, 0.0789], ["O", 0.9427, 0.0188, 0.8521], ["O", 0.4366, 0.0852, 0.8636], ["O", 0.6602, 0.7464, 0.2095], ["O", 0.1837, 0.3837, 0.6895], ["Zr", 0.685, 0.3952, 0.7495], ["Ti", 0.556, 0.3183, 0.2282], ["Ti", 0.2731, 0.4584, 0.1302], ["Ti", 0.3728, 0.9224, 0.1705], ["O", 0.4759, 0.9122, 0.0504], ["O", 0.6564, 0.2076, 0.7678], ["O", 0.7737, 0.9644, 0.1416], ["Zr", 0.5224, 0.1186, 0.6877], ["O", 0.7419, 0.5976, 0.9986], ["Ti", 0.5154, 0.0646, 0.4019], ["Zr", 0.0606, 0.2519, 0.0023], ["O", 0.3655, 0.7822, 0.2453], ["O", 0.5502, 0.2498, 0.0768], ["O", 0.5202, 0.57, 0.4986], ["O", 0.2219, 0.1427, 0.4684], ["O", 0.8693, 0.8076, 0.8385], ["O", 0.2201, 0.8567, 0.4509], ["O", 0.2975, 0.567, 0.3925], ["Ti", 0.2815, 0.115, 0.826], ["Ti", 0.0838, 0.7191, 0.0852], ["O", 0.1979, 0.0095, 0.912], ["O", 0.9961, 0.2437, 0.317], ["O", 0.3981, 0.4059, 0.2325], ["Ti", 0.2208, 0.4311, 0.8462], ["O", 0.9048, 0.8397, 0.5798], ["O", 0.1978, 0.605, 0.1677], ["O", 0.3534, 0.3573, 0.4881], ["O", 0.6419, 0.1079, 0.5382], ["Ti", 0.589, 0.666, 0.6177], ["Zr", 0.9953, 0.3735, 0.7015], ["O", 0.7654, 0.1114, 0.9512], ["O", 0.8477, 0.8682, 0.3722], ["O", 0.959, 0.2435, 0.8424], ["O", 0.729, 0.3008, 0.1927], ["O", 0.8161, 0.0211, 0.6841], ["O", 0.8659, 0.113, 0.4695], ["Zr", 0.0221, 0.8631, 0.4361], ["O", 0.1841, 0.7611, 0.9692], ["O", 0.7276, 0.3638, 0.9363], ["Ti", 0.7044, 0.2453, 0.0363], ["O", 0.0653, 0.4444, 0.8813], ["Zr", 0.8367, 0.9302, 0.9711], ["O", 0.8396, 0.2697, 0.6601], ["O", 0.9834, 0.8676, 0.0627], ["O", 0.6608, 0.8559, 0.9377], ["O", 0.4214, 0.024, 0.2834], ["O", 0.1644, 0.3478, 0.117], ["Ti", 0.4191, 0.4718, 0.3992], ["Ti", 0.6781, 0.4786, 0.4677], ["Zr", 0.8767, 0.4924, 0.9619], ["Ti", 0.8318, 0.1421, 0.7953], ["O", 0.5756, 0.965, 0.7377], ["Ti", 0.8939, 0.3433, 0.2562], ["O", 0.5868, 0.4514, 0.3307], ["O", 0.0188, 0.1088, 0.0883], ["O", 0.52, 0.6752, 0.7586], ["O", 0.0429, 0.0125, 0.324], ["O", 0.9721, 0.4822, 0.5646], ["Ti", 0.216, 0.8616, 0.846], ["O", 0.4763, 0.6341, 0.0027], ["Ti", 0.2481, 0.9949, 0.5395], ["O", 0.0975, 0.8287, 0.7439]]}, "structure_after_r2scan": {"lattice_angstrom": [[11.148, 0.063, 0.099], [0.063, 11.606, -0.177], [0.099, -0.177, 11.089]], "sites_fractional": [["O", 0.5221, 0.2053, 0.3415], ["O", 0.2152, 0.2461, 0.8941], ["O", 0.0553, 0.0039, 0.5379], ["O", 0.1021, 0.81, 0.2265], ["Ti", 0.027, 0.1409, 0.4403], ["Zr", 0.6104, 0.7203, 0.011], ["O", 0.6933, 0.5433, 0.6569], ["Ti", 0.9402, 0.5693, 0.4401], ["O", 0.8619, 0.4707, 0.7945], ["O", 0.4081, 0.0087, 0.4859], ["Ti", 0.7276, 0.8755, 0.2549], ["O", 0.2429, 0.026, 0.6858], ["Zr", 0.2273, 0.7156, 0.3226], ["O", 0.3819, 0.8474, 0.7806], ["O", 0.9546, 0.481, 0.3024], ["Ti", 0.4374, 0.5501, 0.8927], ["Ti", 0.2439, 0.265, 0.5721], ["Ti", 0.7573, 0.2298, 0.527], ["O", 0.6338, 0.7768, 0.6023], ["Ti", 0.9533, 0.9094, 0.7177], ["O", 0.3599, 0.2128, 0.6802], ["Zr", 0.7105, 0.9305, 0.5768], ["O", 0.6569, 0.942, 0.4017], ["Ti", 0.0859, 0.9803, 0.1555], ["O", 0.7863, 0.3479, 0.4223], ["O", 0.3308, 0.4393, 0.985], ["O", 0.7752, 0.5825, 0.4425], ["O", 0.2978, 0.5558, 0.8034], ["O", 0.5257, 0.4356, 0.821], ["O", 0.0482, 0.6877, 0.4221], ["O", 0.6293, 0.3392, 0.5918], ["O", 0.978, 0.6281, 0.0431], ["O", 0.2484, 0.9875, 0.1566], ["Ti", 0.5049, 0.9216, 0.8558], ["O", 0.0625, 0.2513, 0.5666], ["O", 0.9206, 0.3583, 0.0888], ["O", 0.9546, 0.0282, 0.8451], ["O", 0.4421, 0.0789, 0.8577], ["O", 0.6454, 0.764, 0.18], ["O", 0.1858, 0.3757, 0.6924], ["Zr", 0.692, 0.3966, 0.766], ["Ti", 0.5451, 0.3129, 0.2369], ["Ti", 0.2743, 0.4629, 0.14], ["Ti", 0.3911, 0.9096, 0.1593], ["O", 0.4511, 0.8674, 0.01], ["O", 0.6607, 0.2148, 0.7943], ["O", 0.7785, 0.9668, 0.1396], ["Zr", 0.5315, 0.1476, 0.6982], ["O", 0.7435, 0.6106, 0.9823], ["Ti", 0.5257, 0.0511, 0.3889], ["Zr", 0.0637, 0.261, 0.013], ["O", 0.3689, 0.7868, 0.2481], ["O", 0.5437, 0.2523, 0.0783], ["O", 0.5076, 0.5572, 0.53], ["O", 0.2162, 0.139, 0.4551], ["O", 0.8713, 0.8285, 0.8192], ["O", 0.2048, 0.8561, 0.4443], ["O", 0.2989, 0.5751, 0.3915], ["Ti", 0.2797, 0.1097, 0.8265], ["Ti", 0.0896, 0.7275, 0.0747], ["O", 0.2128, 0.9978, 0.9122], ["O", 0.9942, 0.2444, 0.3116], ["O", 0.3952, 0.4056, 0.2409], ["Ti", 0.2249, 0.4248, 0.8486], ["O", 0.8811, 0.8563, 0.5643], ["O", 0.1999, 0.6098, 0.1617], ["O", 0.3331, 0.3579, 0.4848], ["O", 0.6291, 0.1154, 0.5378], ["Ti", 0.5743, 0.6498, 0.658], ["Zr", 0.9972, 0.3764, 0.7007], ["O", 0.779, 0.1198, 0.9605], ["O", 0.8612, 0.8221, 0.3188], ["O", 0.967, 0.2508, 0.8476], ["O", 0.7223, 0.2976, 0.1993], ["O", 0.8136, 0.0378, 0.6851], ["O", 0.8628, 0.1242, 0.4634], ["Zr", 0.0041, 0.8638, 0.4172], ["O", 0.197, 0.7555, 0.9533], ["O", 0.7292, 0.3755, 0.9532], ["Ti", 0.7, 0.2507, 0.0387], ["O", 0.0706, 0.4447, 0.8931], ["Zr", 0.8414, 0.9411, 0.9678], ["O", 0.8388, 0.2753, 0.6678], ["O", 0.9987, 0.8778, 0.0462], ["O", 0.6598, 0.8761, 0.9209], ["O", 0.5044, 0.9948, 0.2362], ["O", 0.1652, 0.3564, 0.1308], ["Ti", 0.4123, 0.4732, 0.4128], ["Ti", 0.6711, 0.4728, 0.4873], ["Zr", 0.8791, 0.5005, 0.9725], ["Ti", 0.8445, 0.1504, 0.8027], ["O", 0.581, 0.9788, 0.7107], ["Ti", 0.8886, 0.3447, 0.2644], ["O", 0.5777, 0.4404, 0.3509], ["O", 0.0376, 0.1123, 0.0833], ["O", 0.5338, 0.6714, 0.8198], ["O", 0.0341, 0.0127, 0.3118], ["O", 0.9783, 0.4879, 0.568], ["Ti", 0.223, 0.8552, 0.8328], ["O", 0.4765, 0.6109, 0.039], ["Ti", 0.2362, 0.9955, 0.5246], ["O", 0.1029, 0.8395, 0.7265]]}, "run_times": ["r²SCAN and HSE06 on the channel's crystal in our DFT code (8 atoms): 59 s on 16 vCPUs (AMD EPYC).", "melt and quench of the insulator on the channel with PET-MAD, 10 runs (280 atoms): 704 to 1,795 s each on 16 vCPUs (AMD EPYC, Intel Xeon).", "r²SCAN relaxation of the stack in our DFT code, 10 runs (280 atoms): 520 to 1,138 s each on 16 vCPUs (AMD EPYC, Intel Xeon).", "melt, quench and vibrations of the glass with PET-MAD, on its energy's gradient, 6 runs (102 atoms): 3,363 to 4,327 s each on 4 vCPUs (AMD EPYC).", "r²SCAN relaxation of the glass in our DFT code, 6 runs (102 atoms): 132 to 402 s each on 16 vCPUs (AMD EPYC).", "levels of the glass in our DFT code, once with HSE06 and twice with dielectric-dependent PBE0, 6 runs (102 atoms): 235 to 548 s each on 16 vCPUs (AMD EPYC)."]}